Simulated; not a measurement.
{"formula": "C20H8N2S4", "space_group": "P2_1", "property": "relaxed structure and formation energy", "method": {"name": "r²SCAN+rVV10", "program": "dft", "known_error": "On molecular and organic crystals with hydrogen in our tests, none with a Hubbard U, it put 14 formation energies 0.1 eV per atom below their measured enthalpies, and made volumes 5% too small, on average. Its competing phases and elements may have used any of our builds. Put on one zero, their energies agreed within 0.13 meV per atom in nine of ten, but about one magnetic run in fifty ended in another state."}, "notes": ["The hull is built from a list of measured and predicted phases of these elements, in the same method. Most of those were relaxed by a learned potential and then loosely by DFT, which in a few left the potential's cell as it was.", "The formation energy leaves out zero-point energy, which matters with so much hydrogen.", "The cohesive energy is relative to free atoms, and not to free molecules.", "An organic compound can lie far above the hull and still keep, since its bonds change only over high barriers.", "The groups are judged by their atoms' distances, and leave out bonds to metals.", "A label such as C1 counts that element's sites, in the structure's order.", "The formation energy is relative to graphite, H₂ molecules, N₂ molecules and orthorhombic S₈.", "Our list of phases has no other structure of this formula, so none was compared."], "caution": "Some of these results are doubtful; see the notes after them.", "values": {"formation_energy_eV_per_atom": 0.101, "energy_above_hull_meV_per_atom": 231, "cohesive_energy_eV_per_atom": 5.63, "band_gap_eV": 1.88, "gap_is_direct": false, "least_direct_gap_eV": 2.06, "density_g_per_cm3": 1.69, "volume_Å3_per_atom": 11.68, "magnetic_order": "none", "covalent_groups_of_non_metals_per_formula_unit": {"C20H8N2S4": 1}, "dimensions_of_bonding": 0, "is_polar": true, "nearest_neighbours_Å": {"C–H": 1.08, "C–N": 1.33, "C–C": 1.36, "C–S": 1.72}, "neighbours": {"C1, C2, C11 and C12": "1 H at 1.08 Å, 1 C at 1.36 to 1.37 Å and 1 S at 1.72 to 1.73 Å (C–C–S 112 to 113°)", "C3, C4, C17 and C18": "1 H at 1.08 Å and 2 C at 1.36 to 1.42 Å (C–C–C 112 to 113°)", "C5, C6, C19 and C20": "3 C at 1.40 to 1.43 Å", "C7, C8, C13 and C14": "2 C at 1.40 to 1.42 Å (121 to 123° apart) and 1 S at 1.72 Å", "C9, C10, C15 and C16": "1 N at 1.33 to 1.34 Å and 2 C at 1.42 to 1.44 Å", "H1, H2, H3, H4, H5, H6, H7 and H8": "1 C at 1.08 Å", "N1 and N2": "2 C at 1.33 to 1.34 Å (117° apart)", "S1, S2, S3 and S4": "2 C at 1.72 to 1.73 Å (91 to 92° apart)"}, "lowest_mixture_of_other_formulas": [{"formula": "C", "share_of_atoms": 0.588}, {"formula": "(NH4)2S5", "space_group": "P2_1/c", "share_of_atoms": 0.331, "formation_energy_eV_per_atom": -0.3, "structure_is_from": "the Materials Project"}, {"formula": "(NH4)2S", "space_group": "Fm-3m", "share_of_atoms": 0.081, "formation_energy_eV_per_atom": -0.377, "structure_is_from": "OQMD"}], "energy_above_that_mixture_meV_per_atom": 231}, "measured": ["Measured at 298 K: a = 12.581 Å, b = 4.825 Å, c = 13.718 Å and β = 96.56° (Journal of Materials Chemistry C, 2013; COD 7233218). The relaxed volume is 4.0% smaller. In the measured cell, the relaxed fractional coordinates put every atom but H within 0.09 Å of its measured place, and every H within 0.32 Å. A measured place of H is often rough, above all where it was found with X-rays, which hardly see H and put it too near the atom that it is bonded to.", "Measured: volume 12.16 Å³/atom (298 K, diffraction)."], "structure": {"cell": {"a": 12.464, "b": 4.85, "c": 13.243, "beta": 97.3}, "sites": [["C", "2a", 0.0042, 0.0219, 0.099], ["C", "2a", 0.0178, 0.6829, 0.5882], ["C", "2a", 0.0323, 0.3466, 0.8324], ["C", "2a", 0.0445, 0.8838, 0.6592], ["C", "2a", 0.0459, 0.4724, 0.2939], ["C", "2a", 0.0513, 0.6748, 0.2162], ["C", "2a", 0.1402, 0.3326, 0.3321], ["C", "2a", 0.1505, 0.7245, 0.1809], ["C", "2a", 0.2411, 0.3745, 0.2949], ["C", "2a", 0.2466, 0.5772, 0.2166], ["C", "2a", 0.3543, 0.158, 0.9356], ["C", "2a", 0.3749, 0.2936, 0.5814], ["C", "2a", 0.3881, 0.8335, 0.7988], ["C", "2a", 0.3926, 0.642, 0.7192], ["C", "2a", 0.4179, 0.2634, 0.2891], ["C", "2a", 0.4236, 0.4666, 0.211], ["C", "2a", 0.4557, 0.1874, 0.9093], ["C", "2a", 0.4766, 0.4005, 0.5976], ["C", "2a", 0.4773, 1, 0.8319], ["C", "2a", 0.4881, 0.6036, 0.6758], ["H", "2a", 0.0414, 0.676, 0.947], ["H", "2a", 0.0703, 0.5785, 0.5418], ["H", "2a", 0.1151, 0.3435, 0.8158], ["H", "2a", 0.1257, 0.9642, 0.6776], ["H", "2a", 0.3173, 0.2712, 0.9925], ["H", "2a", 0.3432, 0.1435, 0.5253], ["H", "2a", 0.4586, 0.8366, 0.4444], ["H", "2a", 0.514, 0.3358, 0.9437], ["N", "2a", 0.3267, 0.2218, 0.33], ["N", "2a", 0.3379, 0.6206, 0.1763], ["S", "2a", 0.1171, 0.0979, 0.4245], ["S", "2a", 0.1399, 0.9831, 0.0908], ["S", "2a", 0.2821, 0.9007, 0.8668], ["S", "2a", 0.2905, 0.4353, 0.6612]], "relaxed_in": "r²SCAN+rVV10", "before_relaxation": {"source": "a measured one from the Crystallography Open Database", "space_group": "P2_1", "cell": {"a": 12.581, "b": 4.825, "c": 13.718, "beta": 96.56}, "sites": [["C", "2a", 0.0074, 0, 0.1004], ["C", "2a", 0.0155, 0.6801, 0.5904], ["C", "2a", 0.03, 0.3337, 0.8318], ["C", "2a", 0.0421, 0.8775, 0.6588], ["C", "2a", 0.0487, 0.4619, 0.2934], ["C", "2a", 0.0539, 0.6622, 0.2162], ["C", "2a", 0.1406, 0.3229, 0.3302], ["C", "2a", 0.1516, 0.7083, 0.181], ["C", "2a", 0.242, 0.3641, 0.2935], ["C", "2a", 0.2466, 0.5608, 0.2162], ["C", "2a", 0.355, 0.1433, 0.9311], ["C", "2a", 0.375, 0.3013, 0.5816], ["C", "2a", 0.3893, 0.829, 0.7962], ["C", "2a", 0.3939, 0.6401, 0.7173], ["C", "2a", 0.4179, 0.2564, 0.2887], ["C", "2a", 0.4223, 0.4528, 0.2111], ["C", "2a", 0.4568, 0.1746, 0.9084], ["C", "2a", 0.4761, 0.3975, 0.5967], ["C", "2a", 0.4775, 0.9875, 0.8304], ["C", "2a", 0.4885, 0.6002, 0.675], ["H", "2a", 0.031, 0.6471, 0.935], ["H", "2a", 0.066, 0.5931, 0.552], ["H", "2a", 0.099, 0.3541, 0.813], ["H", "2a", 0.107, 0.9471, 0.669], ["H", "2a", 0.311, 0.2561, 0.983], ["H", "2a", 0.334, 0.1841, 0.527], ["H", "2a", 0.476, 0.8521, 0.432], ["H", "2a", 0.498, 0.2901, 0.932], ["N", "2a", 0.3266, 0.2144, 0.3292], ["N", "2a", 0.3374, 0.6038, 0.176], ["S", "2a", 0.1182, 0.0937, 0.4218], ["S", "2a", 0.1416, 0.958, 0.0909], ["S", "2a", 0.2828, 0.8953, 0.8612], ["S", "2a", 0.2918, 0.4403, 0.6597]]}}, "notes_on_the_results": {"notes": ["DFT reaches this structure both by itself and after a learned potential has taken the relaxation's first steps. No distortion of lower symmetry was looked for, except any that an order of spins or orbitals brings, so the crystal may be unstable against one.", "The strongest bonds, judged by their lengths, form separate C₂₀H₈N₂S₄ groups, and the shortest contact between those is H–H at 2.41 Å. Between atoms other than H it is C–S at 3.31 Å.", "No moments survive from a start with parallel spins.", "The band gap is indirect, from a point near k = (0.42, 0.45, 0.39) to the zone-boundary point k = (0, 0, 0.5). The least direct gap lies at a point near k = (0.2, 0.02, 0.32). Here k is in the reciprocal axes of the conventional cell.", "In our tests on crystals of molecules, so narrow a gap in r²SCAN+rVV10 was typically 25 to 40% narrower than HSE06's, which may itself be too narrow."]}, "run_times": {"relaxation_and_ground_state": ["The learned potential PET-MAD, first guess at the structure, which DFT may not use (68 atoms): 70 s on 4 vCPUs (AMD EPYC).", "r²SCAN+rVV10 single point, 2 runs (68 atoms, 12 k-points, spin-polarised): 26 to 32 s each on 16 vCPUs (Intel Xeon).", "r²SCAN+rVV10 relaxation, 3 runs (68 atoms): from 45 s (12 k-points, 11 steps) to 2.5 min (8 k-points, 9 steps) on 16 vCPUs (Intel Xeon), summing to 4.1 min.", "r²SCAN+rVV10 single point with band energies, 3 runs (68 atoms, 12 k-points): from 45 s (bands at 20 k-points) to 97 s (bands at 59 k-points) on 16 vCPUs (Intel Xeon), summing to 3.7 min.", "Together these used 2.4 vCPU-hours."]}}